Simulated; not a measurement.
{"formula": "Zr6RuAl2", "space_group": "P-62m", "property": "Bader charges", "method": {"name": "r²SCAN, with Bader's analysis of the density", "program": "our DFT code", "known_error": "In our tests on over 100 crystals, our DFT code's and VASP's mean charges of an element differed by 0.01 e in the median, and by about 0.3 e at most, in perchlorates, where our DFT code's match a calculation with all the electrons."}, "notes": ["Sites are numbered by element in the order of the structure's list, and are given only where an element's atoms differ by 0.05 e or more.", "A Bader charge is not an oxidation state: in a salt it's usually smaller, and in an alloy it also counts how the atoms share the space.", "Our own script averages the atoms' charges, and gives any maximum of the density on a bond between two like atoms of a non-metal or metalloid to those atoms.", "Electrons between the atoms, as in an electride, count as an atom's unless the density has a maximum there."], "structure": {"cell": {"a": 8.014, "c": 3.342}, "sites": [["Zr", "3f", 0.4005, 0, 0], ["Zr", "3g", 0.7415, 0, 0.5], ["Ru", "1a", 0, 0, 0], ["Al", "2d", "1/3", "2/3", 0.5]], "relaxed_in": "r²SCAN", "starting_structure": "a calculated one from the Alexandria database"}, "values": {"mean_charges_e": {"Zr": 0.87, "Ru": -2.28, "Al": -1.48}, "charges_of_unlike_sites_e": {"Zr1": 0.83, "Zr2": 0.92}, "mean_basin_volumes_Å3": {"Zr": 18.4, "Ru": 25.6, "Al": 25.1}}, "ground_state": {"method": "r²SCAN", "program": "our DFT code", "energy_above_hull_meV_per_atom": 35, "magnetic_order": "none"}, "run_times": {"this_property": ["Our DFT code, r²SCAN single point with Bader charges (9 atoms, 540 k-points): 31 s on 4 vCPUs (AMD EPYC)."]}}